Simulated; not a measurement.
{"what": "The least recoil energy that knocks O off a surface, as in sputtering and in the ion step of plasma atomic layer etching", "surface": "bare monoclinic HfO₂(-111)", "kick": "It's given to the O atom, along the outward normal.", "series": "Other records change the material, its ending, the modifier, its coverage, the kicked atoms or the angle.", "method": "Born–Oppenheimer molecular dynamics in plane-wave PAW DFT, with r²SCAN in VASP, a cutoff of 400 eV and no dipole correction. It has Γ alone, Gaussian smearing of 0.08 eV, whose free energy it follows, and the PAW files Hf_pv and O.", "search": "The kicked atoms are given one common velocity, and the rest start still, at 0 K. Velocity Verlet moves them on VASP's forces, with no thermostat and a time step that keeps each move under about 0.1 Å. As bonds stretch, the electrons are solved again from spin-polarised starts, and a lower state is taken. A trial near the threshold then goes back to about where that state became the lower. The energy that it still gains is added to the outward motion of the kicked atoms and their ligands. A trial ends once the leading atom has turned back, or has come clear, with whatever it carries, by 2.5 Å more than the covalent radii's sum and at least 4 Å, or by 0.8 Å less once it's over the whole slab and pulled by under 0.2 eV/Å. One that does neither in 1.6 ps or 700 steps, or that nears the slab's next image, counts as not leaving. One that is clear counts as leaving if it has energy to spare. That is its kinetic energy along the normal, less the binding that remains and the numerical drift of the total energy, of which a hot molecule, or one with atoms that weren't kicked, is charged only its rise's share. The binding comes from the slab and the fragment calculated apart, each neutral and as it stands. Kicks are tried until one that takes it off and one that doesn't lie within 6%. That assumes that a stronger kick never does less, which can fail where the atom runs into others or can take them with it. Where that seemed likely, a weaker kick was tried too.", "limits": "This is one site and one direction, and counts only the first flight. What leaves is taken to be neutral, and the electrons stay in their lowest state that was found. Their total spin is free to change, which a real flight may be too quick for, and would then cost more. There are no vibrations, which would spread the threshold, and no spin–orbit coupling, which would lower it for a heavy open-shell atom. It isn't the ion energy at which sputtering begins, since an ion passes on only part of its energy, and that has to be turned outwards.", "check_against_measurements": "Three thresholds in r²SCAN were checked against electron-beam damage. A threshold's largest part is the energy to free an atom, which was checked by 24 elements' cohesive energies, without zero-point or spin–orbit terms. In r²SCAN those are a mean of 0.36 eV (6%) off, and the differences between elements 0.51 eV (25%), of which 94% have the right sign. The three thresholds meet the marks that were set beforehand, and those differences miss theirs, of 20%. Neither check has a surface of this sort, so it's unchecked.", "slab": "Hf₃₆O₇₂, over 131 Å². The slab was cut from the bulk crystal, with 3 trilayers, of which the lowest is held. Its back is bare and relaxed. Its lattice is r²SCAN+rVV10's, from our DFT code. Its free atoms were relaxed in r²SCAN in VASP, to a largest force of 0.04 eV/Å.", "threshold_in_r²SCAN": {"eV": 10.7, "between_eV": [10.4, 10.97], "found": "where the spare energy vanishes, by interpolation", "the_O_leaves_just_above_it_as": "O", "ratio_to_the_frozen_removal_energy": 1.09}, "the_kicked_atoms": {"about": "In r²SCAN, before the kick. Bonds are judged by distance, up to 1.25 times the covalent radii's sum, but none is counted between a compound's cations, and only one for an H on a non-metal. Bader's charges scatter by about 0.1 e between like atoms.", "kicked_mass_Da": 16.0, "depth_of_the_O_under_the_highest_atom_Å": 0.0, "bonds_to_the_rest_Å": {"O–Hf": [1.96, 1.96]}, "Bader_charges_e": {"the_kicked_O": -1.2, "mean_of_the_atoms_that_hold_it": {"Hf": 2.6}}, "the_slab's_gap_on_these_k_points_eV": 4.6}, "frozen_removal_energy": {"about": "The energy to take the kicked atoms far away with every atom frozen, theirs and the slab's, as single points on the r²SCAN structure. The slab and the free atoms are each neutral, and each the lowest that a few starting spins led to. The other methods start from r²SCAN's electronic states, and only rVV10 has long-range dispersion. Nothing relaxes, so it's more than a desorption energy.", "eV": {"r²SCAN": 9.85, "r²SCAN+rVV10": 9.91, "PBEsol": 10.19, "RPBE": 9.26, "HSE06": 9.53}, "the_methods": "agree that it costs energy", "spread_eV": 0.93, "spread_%_of_r²SCAN's": 9.5, "moments_in_r²SCAN_μB": {"free O": 2, "the slab that is left": 0.0}}, "trials_in_r²SCAN": [{"kick_eV": 10.4, "outcome": "O comes clear, but would fall back", "after_fs": 93, "steps_calculated": 73, "highest_rise_Å": 4.21, "kinetic_energy_along_the_normal_eV": 0.42, "binding_that_remains_eV": 0.65, "spare_eV": -0.34, "gained_by_changes_of_spin_state_eV": 0.06, "drift_of_the_total_energy_%_of_the_kick": 1.1}, {"kick_eV": 10.97, "outcome": "O leaves", "after_fs": 73, "steps_calculated": 70, "highest_rise_Å": 4.18, "kinetic_energy_along_the_normal_eV": 1.12, "binding_that_remains_eV": 0.66, "spare_eV": 0.33, "gained_by_changes_of_spin_state_eV": 0.1, "drift_of_the_total_energy_%_of_the_kick": 1.1}, {"kick_eV": 14.09, "outcome": "O leaves", "after_fs": 45, "steps_calculated": 45, "highest_rise_Å": 3.99, "kinetic_energy_along_the_normal_eV": 4.47, "binding_that_remains_eV": 0.65, "spare_eV": 3.71, "gained_by_changes_of_spin_state_eV": 0.5, "drift_of_the_total_energy_%_of_the_kick": 0.7}], "the_slowest_flight_that_left": {"about": "In r²SCAN, after the kick of 10.97 eV. The rise, the kinetic energy and the pull are along the normal, for the centre of mass of the kicked atoms with any ligands that hung on them, less any that have broken away. Their moment is that within the PAW spheres, which hold only part of it.", "columns": ["fs", "rise_Å", "kinetic_energy_eV", "the_cell's_potential_energy_eV", "pull_back_eV_per_Å", "moment_μB"], "rows": [[4.82, 0.54, 9.11, 1.89, 5.6, 0.0], [10.41, 1.07, 6.0, 4.93, 5.69, 0.0], [16.16, 1.5, 3.91, 6.87, 3.49, 0.63], [24.59, 2.03, 2.72, 7.99, 1.46, 1.0], [34.21, 2.54, 2.08, 8.56, 1.05, 1.08], [44.91, 3.04, 1.63, 8.92, 0.73, 1.16], [56.59, 3.54, 1.34, 9.18, 0.49, 1.21], [69.07, 4.02, 1.16, 9.34, 0.28, 1.24]], "hardest_pull_eV_per_Å": 5.99, "at_a_rise_of_Å": 0.8, "as_O_comes_clear": {"angle_from_the_normal_deg": 27, "kinetic_energy_of_its_sideways_motion_eV": 0.3, "kinetic_energy_of_the_slab_eV": 0.29, "largest_move_of_an_atom_of_the_slab_Å": 0.2}}, "least_energy_of_a_particle_that_could_give_the_kick": {"about": "By the kinematics of one elastic head-on collision, from the r²SCAN threshold. They hold only for one direct hit from behind the atom, as by an electron that has crossed a thin foil, and aren't thresholds for a plasma's ions.", "an_ion_eV": {"He": 16.7, "Ne": 10.8, "Ar": 13.1, "Kr": 19.9, "Xe": 27.6}, "an_electron_keV": 72.8}, "tests_of_the_method": {"The frozen removal energy in r²SCAN on a shifted 2×2 mesh": {"eV": 9.86, "difference_eV": 0.01, "difference_%": 0.1}, "The frozen removal energy in r²SCAN with harder or semicore PAW files at 600 eV": {"eV": 9.76, "difference_eV": -0.09, "difference_%": -0.9}}, "structure": {"about": "In Å, with atoms counted from 0.", "cell": [[11.87, 0.0, 0.0], [-4.945, 11.033, 0.0], [0.0, 0.0, 22.8]], "symbols": ["O", "O", "O", "O", "O", "O", "O", "O", "O", "Hf", "Hf", "Hf", "O", "O", "O", "Hf", "Hf", "Hf", "Hf", "Hf", "Hf", "O", "O", "O", "Hf", "Hf", "Hf", "O", "O", "O", "O", "O", "O", "O", "O", "O", "O", "O", "O", "O", "O", "O", "O", "O", "O", "Hf", "Hf", "Hf", "O", "O", "O", "Hf", "Hf", "Hf", "Hf", "Hf", "Hf", "O", "O", "O", "Hf", "Hf", "Hf", "O", "O", "O", "O", "O", "O", "O", "O", "O", "O", "O", "O", "O", "O", "O", "O", "O", "O", "Hf", "Hf", "Hf", "O", "O", "O", "Hf", "Hf", "Hf", "Hf", "Hf", "Hf", "O", "O", "O", "Hf", "Hf", "Hf", "O", "O", "O", "O", "O", "O", "O", "O", "O"], "positions": [[-3.286, 10.529, 2.0], [2.319, 6.852, 2.0], [7.924, 3.174, 2.0], [4.985, 4.093, 2.448], [10.59, 0.416, 2.448], [-0.62, 7.771, 2.448], [4.385, 0.5, 2.553], [5.045, 7.855, 2.553], [-1.22, 4.177, 2.553], [-1.768, 9.662, 2.904], [3.837, 5.984, 2.904], [9.442, 2.306, 2.904], [2.559, 4.306, 2.949], [8.164, 0.628, 2.949], [-3.046, 7.983, 2.949], [3.79, 2.556, 3.16], [4.451, 9.911, 3.16], [-1.815, 6.234, 3.16], [0.645, 3.773, 3.445], [6.25, 0.095, 3.445], [6.91, 7.45, 3.445], [1.771, 1.988, 3.136], [2.431, 9.343, 3.136], [8.036, 5.665, 3.136], [0.579, 0.316, 3.425], [1.239, 7.671, 3.425], [6.844, 3.994, 3.425], [5.826, 2.098, 3.943], [6.486, 9.454, 3.943], [0.221, 5.776, 3.943], [0.09, 9.564, 4.154], [5.695, 5.886, 4.154], [-0.571, 2.208, 4.154], [-2.697, 10.416, 4.492], [2.908, 6.738, 4.492], [8.513, 3.06, 4.492], [3.738, 2.889, 5.126], [4.398, 10.244, 5.126], [-1.868, 6.567, 5.126], [1.03, 3.856, 5.49], [6.635, 0.179, 5.491], [7.295, 7.534, 5.49], [0.225, 0.263, 5.724], [0.885, 7.619, 5.724], [6.49, 3.941, 5.724], [5.486, 2.024, 6.025], [6.146, 9.379, 6.025], [-0.119, 5.702, 6.025], [4.219, 0.429, 6.198], [4.879, 7.784, 6.198], [-1.386, 4.106, 6.198], [0.368, 9.592, 6.267], [5.973, 5.914, 6.267], [-0.292, 2.236, 6.267], [-2.666, 10.894, 6.492], [2.939, 7.217, 6.492], [8.544, 3.539, 6.492], [-1.57, 9.025, 6.571], [4.035, 5.347, 6.572], [9.64, 1.67, 6.572], [2.766, 3.751, 6.733], [8.371, 0.073, 6.733], [-2.839, 7.428, 6.733], [1.763, 1.837, 7.03], [2.424, 9.192, 7.03], [8.029, 5.515, 7.03], [1.616, 5.596, 7.261], [7.221, 1.918, 7.262], [-3.989, 9.273, 7.262], [4.516, 2.888, 7.629], [5.176, 10.243, 7.629], [-1.09, 6.565, 7.628], [0.398, 10.054, 8.271], [6.003, 6.375, 8.272], [-0.263, 2.697, 8.272], [-2.396, 10.923, 8.604], [3.21, 7.246, 8.603], [8.814, 3.568, 8.604], [2.425, 3.68, 8.816], [8.031, 0.002, 8.817], [-3.18, 7.357, 8.816], [1.403, 1.784, 9.338], [2.063, 9.139, 9.338], [7.668, 5.461, 9.338], [0.22, 0.109, 9.637], [0.879, 7.464, 9.632], [6.485, 3.786, 9.638], [2.001, 5.683, 9.307], [7.606, 2.005, 9.308], [-3.604, 9.36, 9.308], [4.464, 3.218, 9.593], [5.125, 10.573, 9.593], [-1.141, 6.896, 9.592], [5.689, 1.472, 9.791], [6.35, 8.827, 9.791], [0.084, 5.15, 9.792], [-0.529, 10.827, 9.846], [5.076, 7.149, 9.846], [-1.189, 3.472, 9.846], [-1.738, 8.961, 10.192], [3.867, 5.284, 10.192], [9.472, 1.606, 10.192], [3.269, 1.685, 10.296], [3.929, 9.04, 10.296], [-2.336, 5.362, 10.296], [0.322, 2.612, 10.751], [0.981, 9.965, 10.751], [6.587, 6.289, 10.752]], "held_atoms": [0, 1, 2, 3, 4, 5, 6, 7, 8, 9, 10, 11, 12, 13, 14, 15, 16, 17, 18, 19, 20, 21, 22, 23, 24, 25, 26, 27, 28, 29, 30, 31, 32, 33, 34, 35], "kicked_atoms": [105], "direction_of_the_kick": [0, 0, 1], "moves_of_over_0.2_Å_by_the_end_of_the_trial_at_10.97_eV": {"O 105": [-0.92, 0.47, 4.18]}}, "run_times": ["r²SCAN relaxation in VASP (108 atoms): 691 s on 32 vCPUs (AMD EPYC).", "single point in VASP (r²SCAN), 9 runs (107 to 108 atoms): 184 to 1,812 s each on 32 vCPUs (AMD EPYC, Intel Xeon).", "single points of a free atom or molecule in VASP, in several spin states (r²SCAN), 2 runs (1 atoms): 37 to 46 s each on 16 vCPUs (AMD EPYC).", "a leg of a r²SCAN trajectory in VASP, 9 runs (108 atoms): 1,330 to 5,513 s each on 32 vCPUs (AMD EPYC, Intel Xeon).", "single points in VASP (r²SCAN, r²SCAN+rVV10, PBEsol, RPBE), 2 runs (107 to 108 atoms): 227 to 297 s each on 32 vCPUs (AMD EPYC).", "single points of a free atom or molecule in VASP, in several spin states (r²SCAN, r²SCAN+rVV10, PBEsol, RPBE) (1 atoms): 45 s on 16 vCPUs (AMD EPYC).", "r²SCAN single point in VASP, with Bader's charges by critic2 (108 atoms): 170 s on 32 vCPUs (AMD EPYC).", "single points in VASP (r²SCAN, HSE06), 2 runs (107 to 108 atoms): 866 to 912 s each on 32 vCPUs (AMD EPYC).", "single points of a free atom or molecule in VASP, in several spin states (r²SCAN, HSE06) (1 atoms): 55 s on 16 vCPUs (AMD EPYC)."]}